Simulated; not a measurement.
{"series": "A free film of polar orthorhombic (Pca2₁) Hf0.5Zr0.5O2 with (111) faces, 10 layers of cations thick, at its crystal's own lattice", "what_changes": "what cancels the polarisation's bound charge", "about": "These values are gathered from the members' own records, and the series may have further members that aren't given here. A pair of members is compared in the methods that have both. The methods disagree on it if two put it in opposite orders, each by more than any stated margin, and it's otherwise too close to tell if one is within that margin. Signs are counted likewise. A percentage is null where the mean size is within the margin. Agreement between methods doesn't show that they're right.", "quantities": [{"quantity": "the film's gap, in eV", "methods_and_checks": [{"for": ["nothing"], "about": "Single points, in VASP unless another code is named, on r²SCAN+rVV10 structures that the learned potential PET-MAD searched, at 0 K with static nuclei. One-shot HSE06 is HSE06's energy and levels on r²SCAN+rVV10's orbitals, without self-consistency. The crystals' ionisation energies in HSE06, one-shot or self-consistent, against 9 from photoemission on oxides and GaN: 7% off on average (our mark is 10%), and 3 are too large in size; the changes between them are 71% off (mark 50%), and 24 of 27 go the right way. This missed our marks. A search with twice the effort, from another seed, found a lower form, by over 0.02 J/m², in 0 of 40 bare films that keep their phase. The largest gain was 0.00 J/m², or 0% of their mean surface energy. The records give the forms so found, but a film with no such start may have missed as much. One-shot gaps are wider than self-consistent ones by 10% in TiO2, 32% in CeO2, and within 5% of them in our other compounds that had both."}, {"for": ["1 × (F⁻ added on the polarisation's positive face and O replaced by F on its negative one)"], "about": "Single points, in VASP unless another code is named, on r²SCAN+rVV10 structures that the learned potential PET-MAD searched, at 0 K with static nuclei. One-shot HSE06 is HSE06's energy and levels on r²SCAN+rVV10's orbitals, without self-consistency. The crystals' ionisation energies in HSE06, one-shot or self-consistent, against 9 from photoemission on oxides and GaN: 7% off on average (our mark is 10%), and 3 are too large in size; the changes between them are 71% off (mark 50%), and 24 of 27 go the right way. This missed our marks. A search with twice the effort, from another seed, found a lower form, by over 0.02 J/m², in 3 of 34 films with an ending or moved ions that keep their phase. The largest gain was 0.09 J/m², or 8% of their mean surface energy. The records give the forms so found, but a film with no such start may have missed as much. One-shot gaps are wider than self-consistent ones by 10% in TiO2, 32% in CeO2, and within 5% of them in our other compounds that had both."}, {"for": ["1 × (OH⁻ added on the polarisation's positive face and H⁺ added on its negative one)"], "about": "Single points, in VASP unless another code is named, on r²SCAN+rVV10 structures that the learned potential PET-MAD searched, at 0 K with static nuclei. One-shot HSE06 is HSE06's energy and levels on r²SCAN+rVV10's orbitals, without self-consistency. The crystals' ionisation energies in HSE06, one-shot or self-consistent, against 9 from photoemission on oxides and GaN: 7% off on average (our mark is 10%), and 3 are too large in size; the changes between them are 71% off (mark 50%), and 24 of 27 go the right way. This missed our marks. A search with twice the effort, from another seed, found a lower form, by over 0.02 J/m², in 3 of 34 films with an ending or moved ions that keep their phase. The largest gain was 0.09 J/m², or 8% of their mean surface energy. The records give the forms so found, but a film with no such start may have missed as much. With hydrogen on the faces, the levels depend on which of several nearly tied arrangements is lowest. In 33 of our first 94 watered films with several forms, those within 0.1 eV of each other differed by over 0.5 eV in the vacuum's step, and by up to 1.9 eV, or 30% of an ionisation energy. One-shot gaps are wider than self-consistent ones by 10% in TiO2, 32% in CeO2, and within 5% of them in our other compounds that had both."}], "members": [{"member": "nothing", "note": "Its faces have over 11 μC/cm² of uncancelled charge. A triplet of the film was tried, and didn't converge.", "r²SCAN+rVV10": 0.77, "one-shot HSE06": 1.97}, {"member": "1 × (F⁻ added on the polarisation's positive face and O replaced by F on its negative one)", "r²SCAN+rVV10": 3.9, "one-shot HSE06": 5.14}, {"member": "1 × (OH⁻ added on the polarisation's positive face and H⁺ added on its negative one)", "r²SCAN+rVV10": 3.74, "one-shot HSE06": 4.99}], "agreement": {"margin": 0.05, "one-shot HSE06 against r²SCAN+rVV10": {"on_each_member's_sign": {"agree": 3, "disagree": 0}, "on_each_pair's_order": {"agree": 3, "disagree": 0}, "mean_difference": 1.23, "mean_absolute_difference_as_percent_of_the_mean_size": 43.9, "mean_absolute_difference_in_changes_between_members_as_percent_of_their_mean_size": 1.6}}}, {"quantity": "the crystal's ionisation energy through the film's faces, as their mean, in eV", "methods_and_checks": [{"for": ["nothing"], "about": "Single points, in VASP unless another code is named, on r²SCAN+rVV10 structures that the learned potential PET-MAD searched, at 0 K with static nuclei. One-shot HSE06 is HSE06's energy and levels on r²SCAN+rVV10's orbitals, without self-consistency. The crystals' ionisation energies in HSE06, one-shot or self-consistent, against 9 from photoemission on oxides and GaN: 7% off on average (our mark is 10%), and 3 are too large in size; the changes between them are 71% off (mark 50%), and 24 of 27 go the right way. This missed our marks. A search with twice the effort, from another seed, found a lower form, by over 0.02 J/m², in 0 of 40 bare films that keep their phase. The largest gain was 0.00 J/m², or 0% of their mean surface energy. The records give the forms so found, but a film with no such start may have missed as much. One-shot gaps are wider than self-consistent ones by 10% in TiO2, 32% in CeO2, and within 5% of them in our other compounds that had both."}, {"for": ["1 × (F⁻ added on the polarisation's positive face and O replaced by F on its negative one)"], "about": "Single points, in VASP unless another code is named, on r²SCAN+rVV10 structures that the learned potential PET-MAD searched, at 0 K with static nuclei. One-shot HSE06 is HSE06's energy and levels on r²SCAN+rVV10's orbitals, without self-consistency. The crystals' ionisation energies in HSE06, one-shot or self-consistent, against 9 from photoemission on oxides and GaN: 7% off on average (our mark is 10%), and 3 are too large in size; the changes between them are 71% off (mark 50%), and 24 of 27 go the right way. This missed our marks. A search with twice the effort, from another seed, found a lower form, by over 0.02 J/m², in 3 of 34 films with an ending or moved ions that keep their phase. The largest gain was 0.09 J/m², or 8% of their mean surface energy. The records give the forms so found, but a film with no such start may have missed as much. One-shot gaps are wider than self-consistent ones by 10% in TiO2, 32% in CeO2, and within 5% of them in our other compounds that had both."}, {"for": ["1 × (OH⁻ added on the polarisation's positive face and H⁺ added on its negative one)"], "about": "Single points, in VASP unless another code is named, on r²SCAN+rVV10 structures that the learned potential PET-MAD searched, at 0 K with static nuclei. One-shot HSE06 is HSE06's energy and levels on r²SCAN+rVV10's orbitals, without self-consistency. The crystals' ionisation energies in HSE06, one-shot or self-consistent, against 9 from photoemission on oxides and GaN: 7% off on average (our mark is 10%), and 3 are too large in size; the changes between them are 71% off (mark 50%), and 24 of 27 go the right way. This missed our marks. A search with twice the effort, from another seed, found a lower form, by over 0.02 J/m², in 3 of 34 films with an ending or moved ions that keep their phase. The largest gain was 0.09 J/m², or 8% of their mean surface energy. The records give the forms so found, but a film with no such start may have missed as much. With hydrogen on the faces, the levels depend on which of several nearly tied arrangements is lowest. In 33 of our first 94 watered films with several forms, those within 0.1 eV of each other differed by over 0.5 eV in the vacuum's step, and by up to 1.9 eV, or 30% of an ionisation energy. One-shot gaps are wider than self-consistent ones by 10% in TiO2, 32% in CeO2, and within 5% of them in our other compounds that had both."}], "members": [{"member": "nothing", "note": "Its faces have over 11 μC/cm² of uncancelled charge. A triplet of the film was tried, and didn't converge."}, {"member": "1 × (F⁻ added on the polarisation's positive face and O replaced by F on its negative one)", "r²SCAN+rVV10": 7.4, "one-shot HSE06": 8.15}, {"member": "1 × (OH⁻ added on the polarisation's positive face and H⁺ added on its negative one)", "r²SCAN+rVV10": 6.69, "one-shot HSE06": 7.44}], "agreement": {"margin": 0.05, "one-shot HSE06 against r²SCAN+rVV10": {"on_each_member's_sign": {"agree": 2, "disagree": 0}, "on_each_pair's_order": {"agree": 1, "disagree": 0}, "mean_difference": 0.75, "mean_absolute_difference_as_percent_of_the_mean_size": 10.6, "mean_absolute_difference_in_changes_between_members_as_percent_of_their_mean_size": 0.0}}}, {"quantity": "the mean surface stress, in N/m", "methods_and_checks": [{"for": ["nothing"], "about": "Single points, in VASP unless another code is named, on r²SCAN+rVV10 structures that the learned potential PET-MAD searched, at 0 K with static nuclei. One-shot HSE06 is HSE06's energy and levels on r²SCAN+rVV10's orbitals, without self-consistency. It hasn't been checked against measurements. A search with twice the effort, from another seed, found a lower form, by over 0.02 J/m², in 0 of 40 bare films that keep their phase. The largest gain was 0.00 J/m², or 0% of their mean surface energy. The records give the forms so found, but a film with no such start may have missed as much."}, {"for": ["1 × (F⁻ added on the polarisation's positive face and O replaced by F on its negative one)", "1 × (OH⁻ added on the polarisation's positive face and H⁺ added on its negative one)"], "about": "Single points, in VASP unless another code is named, on r²SCAN+rVV10 structures that the learned potential PET-MAD searched, at 0 K with static nuclei. One-shot HSE06 is HSE06's energy and levels on r²SCAN+rVV10's orbitals, without self-consistency. It hasn't been checked against measurements. A search with twice the effort, from another seed, found a lower form, by over 0.02 J/m², in 3 of 34 films with an ending or moved ions that keep their phase. The largest gain was 0.09 J/m², or 8% of their mean surface energy. The records give the forms so found, but a film with no such start may have missed as much."}], "members": [{"member": "nothing", "note": "Its faces have over 11 μC/cm² of uncancelled charge. A triplet of the film was tried, and didn't converge."}, {"member": "1 × (F⁻ added on the polarisation's positive face and O replaced by F on its negative one)", "r²SCAN+rVV10": 4.1}, {"member": "1 × (OH⁻ added on the polarisation's positive face and H⁺ added on its negative one)", "r²SCAN+rVV10": 4.32}]}, {"quantity": "the vacuum's level beside the polarisation's negative face, over that beside its positive one, in eV", "methods_and_checks": [{"for": ["nothing"], "about": "Single points, in VASP unless another code is named, on r²SCAN+rVV10 structures that the learned potential PET-MAD searched, at 0 K with static nuclei. One-shot HSE06 is HSE06's energy and levels on r²SCAN+rVV10's orbitals, without self-consistency. It hasn't been checked against measurements. A search with twice the effort, from another seed, found a lower form, by over 0.02 J/m², in 0 of 40 bare films that keep their phase. The largest gain was 0.00 J/m², or 0% of their mean surface energy. The records give the forms so found, but a film with no such start may have missed as much."}, {"for": ["1 × (F⁻ added on the polarisation's positive face and O replaced by F on its negative one)"], "about": "Single points, in VASP unless another code is named, on r²SCAN+rVV10 structures that the learned potential PET-MAD searched, at 0 K with static nuclei. One-shot HSE06 is HSE06's energy and levels on r²SCAN+rVV10's orbitals, without self-consistency. It hasn't been checked against measurements. A search with twice the effort, from another seed, found a lower form, by over 0.02 J/m², in 3 of 34 films with an ending or moved ions that keep their phase. The largest gain was 0.09 J/m², or 8% of their mean surface energy. The records give the forms so found, but a film with no such start may have missed as much."}, {"for": ["1 × (OH⁻ added on the polarisation's positive face and H⁺ added on its negative one)"], "about": "Single points, in VASP unless another code is named, on r²SCAN+rVV10 structures that the learned potential PET-MAD searched, at 0 K with static nuclei. One-shot HSE06 is HSE06's energy and levels on r²SCAN+rVV10's orbitals, without self-consistency. It hasn't been checked against measurements. A search with twice the effort, from another seed, found a lower form, by over 0.02 J/m², in 3 of 34 films with an ending or moved ions that keep their phase. The largest gain was 0.09 J/m², or 8% of their mean surface energy. The records give the forms so found, but a film with no such start may have missed as much. With hydrogen on the faces, the levels depend on which of several nearly tied arrangements is lowest. In 33 of our first 94 watered films with several forms, those within 0.1 eV of each other differed by over 0.5 eV in the vacuum's step, and by up to 1.9 eV, or 30% of an ionisation energy."}], "members": [{"member": "nothing", "note": "Its faces have over 11 μC/cm² of uncancelled charge. A triplet of the film was tried, and didn't converge.", "r²SCAN+rVV10": 3.96, "r²SCAN": 3.96, "PBEsol": 3.6, "LDA": 3.6}, {"member": "1 × (F⁻ added on the polarisation's positive face and O replaced by F on its negative one)", "r²SCAN+rVV10": -0.83, "r²SCAN": -0.83, "PBEsol": -0.73, "LDA": -0.7}, {"member": "1 × (OH⁻ added on the polarisation's positive face and H⁺ added on its negative one)", "r²SCAN+rVV10": -0.94, "r²SCAN": -0.94, "PBEsol": -0.84, "LDA": -0.83}], "agreement": {"margin": 0.05, "all methods": {"on_each_member's_sign": {"agree": 3, "disagree": 0}, "on_each_pair's_order": {"agree": 3, "disagree": 0}}, "r²SCAN against r²SCAN+rVV10": {"on_each_member's_sign": {"agree": 3, "disagree": 0}, "on_each_pair's_order": {"agree": 3, "disagree": 0}, "mean_difference": 0.0, "mean_absolute_difference_as_percent_of_the_mean_size": 0.0, "mean_absolute_difference_in_changes_between_members_as_percent_of_their_mean_size": 0.0}, "PBEsol against r²SCAN+rVV10": {"on_each_member's_sign": {"agree": 3, "disagree": 0}, "on_each_pair's_order": {"agree": 3, "disagree": 0}, "mean_difference": -0.0533, "mean_absolute_difference_as_percent_of_the_mean_size": 9.8, "mean_absolute_difference_in_changes_between_members_as_percent_of_their_mean_size": 9.4}, "LDA against r²SCAN+rVV10": {"on_each_member's_sign": {"agree": 3, "disagree": 0}, "on_each_pair's_order": {"agree": 3, "disagree": 0}, "mean_difference": -0.04, "mean_absolute_difference_as_percent_of_the_mean_size": 10.5, "mean_absolute_difference_in_changes_between_members_as_percent_of_their_mean_size": 10.0}}}, {"quantity": "the polar shift in the film's middle, as a percentage of the crystal's", "methods_and_checks": [{"for": ["nothing"], "about": "Single points, in VASP unless another code is named, on r²SCAN+rVV10 structures that the learned potential PET-MAD searched, at 0 K with static nuclei. One-shot HSE06 is HSE06's energy and levels on r²SCAN+rVV10's orbitals, without self-consistency. It hasn't been checked against measurements. A search with twice the effort, from another seed, found a lower form, by over 0.02 J/m², in 0 of 40 bare films that keep their phase. The largest gain was 0.00 J/m², or 0% of their mean surface energy. The records give the forms so found, but a film with no such start may have missed as much."}, {"for": ["1 × (F⁻ added on the polarisation's positive face and O replaced by F on its negative one)"], "about": "Single points, in VASP unless another code is named, on r²SCAN+rVV10 structures that the learned potential PET-MAD searched, at 0 K with static nuclei. One-shot HSE06 is HSE06's energy and levels on r²SCAN+rVV10's orbitals, without self-consistency. It hasn't been checked against measurements. A search with twice the effort, from another seed, found a lower form, by over 0.02 J/m², in 3 of 34 films with an ending or moved ions that keep their phase. The largest gain was 0.09 J/m², or 8% of their mean surface energy. The records give the forms so found, but a film with no such start may have missed as much."}, {"for": ["1 × (OH⁻ added on the polarisation's positive face and H⁺ added on its negative one)"], "about": "Single points, in VASP unless another code is named, on r²SCAN+rVV10 structures that the learned potential PET-MAD searched, at 0 K with static nuclei. One-shot HSE06 is HSE06's energy and levels on r²SCAN+rVV10's orbitals, without self-consistency. It hasn't been checked against measurements. A search with twice the effort, from another seed, found a lower form, by over 0.02 J/m², in 3 of 34 films with an ending or moved ions that keep their phase. The largest gain was 0.09 J/m², or 8% of their mean surface energy. The records give the forms so found, but a film with no such start may have missed as much. With hydrogen on the faces, the levels depend on which of several nearly tied arrangements is lowest. In 33 of our first 94 watered films with several forms, those within 0.1 eV of each other differed by over 0.5 eV in the vacuum's step, and by up to 1.9 eV, or 30% of an ionisation energy."}], "members": [{"member": "nothing", "note": "Its faces have over 11 μC/cm² of uncancelled charge. A triplet of the film was tried, and didn't converge.", "r²SCAN+rVV10": 75.0}, {"member": "1 × (F⁻ added on the polarisation's positive face and O replaced by F on its negative one)", "r²SCAN+rVV10": 104.0}, {"member": "1 × (OH⁻ added on the polarisation's positive face and H⁺ added on its negative one)", "r²SCAN+rVV10": 104.0}]}]}